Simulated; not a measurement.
{"step": "SiI3N(CH3)2* → SiI2N(CH3)2* + I*", "face": "Mo₃Si(110)", "about": "Part of a network of reactions for the thermal atomic layer deposition of Mo3Si on itself. The slab was cut from the crystal at rev-vdW-DF2's lattice (a = 4.891 Å), and is 6.7 Å thick, with its lowest 44% of atoms held and Si outermost. In rev-vdW-DF2 it had the lowest surface energy of 15 endings of 5 low-index faces that aren't polar, each in its smallest cell, at chemical potentials midway between those of the film's equilibria with its two neighbouring solids. In rev-vdW-DF2's tests of this slab with Cl, CO and an adatom, a finer k-mesh than the energies' moved an energy of adsorption by up to 0.008 eV (0.5%), a wider cell (where the site was the same) by 0.005 eV (0.3%), and more held layers by 0.05 eV (3.1%), where the percentages are of those energies' mean size.", "method": "Plane-wave PAW DFT in our DFT code. rev-vdW-DF2 made the structures and vibrations, from starts that learned potentials proposed, and r²SCAN+rVV10, optB88-vdW and RPBE are single points on those structures. optB88-vdW is close kin to rev-vdW-DF2, so their agreement shows little, and RPBE has no dispersion, so it binds large fragments too weakly. A star marks what is adsorbed. Each fragment is alone in its cell on a clean face, where a film that grows is crowded and rough. Energies are electronic, with no zero-point energy unless they say so. The slab is Mo48Si24, with its lowest 32 atoms held, in a cell of 1.35 nm² by 27.5 Å, with a dipole correction. Its k-mesh is 2×2 shifted for structures and 3×3 shifted for energies, which are extrapolated from a Gaussian smearing of 0.2 eV. Each energy had a search for lower electronic states. rev-vdW-DF2's also tested for a magnet, and the other methods have spin only where it found one. Wavenumbers are with the slab held still, so by the reduced mass the stretch of a bond to one of its atoms is too low, by up to about half where that atom is much the lighter. Reactants and products are each at their lowest found, and apart, from runs that aren't among those timed here. For a metal complex that any cycle doses, a whole silane, H2, O2, O3 and N2O, that is only among the forms in which it lands from the gas. Free molecules and solids were relaxed in rev-vdW-DF2 too, in cells and meshes of their own, and each method has one cutoff for them and the slab. Atoms count as bonded within 1.22 times the sum of their covalent radii plus 0.1 Å, and hollows of different stacking aren't told apart.", "search": "The learned potential PET-MAD began 18 scans and 40 guesses with the bonds half made, and refined the lowest, which it also tried at 24 other places. Another learned potential climbed from 32 copies of the lowest tops. DFT tried 3 of the lowest paths, and a lower one may exist. Moves between sites and conformers are taken to be faster than the step. One calculator jumped between all these structures, which is the likely cause of any warning on its trajectory's energy.", "known_errors": ["Against 15 barriers of small molecules on Ru, Rh, Ir and NiAl, derived from measurements (three are those of functionals that match molecular beams, one of them RPBE), the mean absolute error was 0.41 eV (46% of the mean size) in rev-vdW-DF2, 0.50 (55%) in r²SCAN+rVV10, 0.35 (39%) in optB88-vdW and 0.16 (18%) in RPBE. On average rev-vdW-DF2 put the 7 from the gas 0.56 eV (77%) too low, the 5 splittings on the surface 0.29 eV (31%) too low and the 3 recombinations 0.28 eV (22%) too high. In rev-vdW-DF2, 29 differences between them of over 0.2 eV (0.87 on average) were 58% off, and 86% had the right sign. So rev-vdW-DF2 missed our pass mark (0.2 eV and 25%, with differences under 50% off and 85% right in sign). RPBE met it. Trends between faces are barely tested. No measured case had a halogen, a precursor or a large ligand, or was on Mo or a silicide.", "A random 162 steps were searched again on PET-MAD alone, about three times as hard and from another seed. In rev-vdW-DF2 its top was over 0.1 eV lower (about 14% of a typical barrier) in 24, and that much higher in 11. Only 10 of the lower ones were converged saddles that lead to the products, and those were at most 0.5 eV lower.", "As a test of the program alone, VASP made r²SCAN+rVV10 single points on the same structures for 1099 steps of smaller fragments without spin. Its barriers differed from our DFT code's by a mean 0.004 eV (0.6% of their mean size), and by at most 0.03."], "outcome": "The top is a saddle that was converged on DFT's forces, with a negative curvature along its mode. DFT relaxations from its two sides gave the structures before and after it. Those could stop at 0.05 eV/Å, so either may be a shelf and no true minimum. It's the highest point of a path of several stages, not all of which DFT followed. The reactants are still whole on both sides of this saddle, so it only changes how they're bound. ", "top_above_the_reactants_eV": {"rev-vdW-DF2": 0.42, "r²SCAN+rVV10": 0.32, "optB88-vdW": 0.38, "RPBE": -0.09, "range": "0.51 eV, 169% of their mean size (0.10 eV without RPBE)"}, "top_above_the_free_molecule_eV": {"rev-vdW-DF2": -1.14, "r²SCAN+rVV10": -1.08, "optB88-vdW": -1.19, "RPBE": 0.29, "range": "1.48 eV, 160% of their mean size (0.11 eV without RPBE)", "signs": "differ, but only by RPBE's"}, "reaction_energy_eV": {"rev-vdW-DF2": -1.47, "r²SCAN+rVV10": -1.55, "optB88-vdW": -1.47, "RPBE": -1.76, "range": "0.29 eV, 19% of their mean size (0.08 eV without RPBE)", "signs": "agree"}, "rates": {"about": "By transition-state theory, at kT/h over the highest in free energy of the top and the two sides, with no tunnelling, diffusion or count of equivalent paths. Where two fragments meet, a constant is per site, and is to be multiplied by both coverages. The adsorbate's atoms vibrate harmonically on a rigid slab, with imaginary modes and those under 50 cm⁻¹ raised to that, which understates the entropy of what is loosely bound.", "°C": [200, 300, 400], "forward": {"rev-vdW-DF2_zero_point_change_to_the_top_eV": -0.02, "rev-vdW-DF2_prefactor_over_the_top_at_300_°C_per_s": "7.0e+13", "log10_rate_constant_per_s": {"rev-vdW-DF2": [9.5, 10.3, 10.9], "r²SCAN+rVV10": [10.6, 11.2, 11.6], "optB88-vdW": [10.0, 10.7, 11.2], "RPBE": [13.0, 13.1, 13.1], "range": [3.5, 2.8, 2.2], "range_without_RPBE": [1.1, 0.9, 0.7]}}, "backward": {"rev-vdW-DF2_zero_point_change_to_the_top_eV": 0.01, "rev-vdW-DF2_prefactor_over_the_top_at_300_°C_per_s": "1.3e+12", "log10_rate_constant_per_s": {"rev-vdW-DF2": [-8.1, -4.6, -2.1], "r²SCAN+rVV10": [-7.9, -4.4, -1.9], "optB88-vdW": [-7.7, -4.2, -1.8], "RPBE": [-7.7, -4.4, -2.0], "range": [0.4, 0.4, 0.3], "range_without_RPBE": [0.4, 0.4, 0.3]}}, "from_the_gas": {"about": "Of an ideal gas that is trapped at every collision, and then either leaves or takes this step, on 15 sites a nm².", "collisions_per_site_and_s_at_10_Pa": [3800.0, 3400.0, 3200.0], "log10_chance_per_collision": {"rev-vdW-DF2": [0.0, 0.0, 0.0], "r²SCAN+rVV10": [0.0, 0.0, 0.0], "optB88-vdW": [0.0, 0.0, 0.0], "RPBE": [-11.1, -10.1, -9.4], "range": [11.1, 10.1, 9.4], "range_without_RPBE": [0.0, 0.0, 0.0]}}}, "in_rev-vdW-DF2": {"apart": {"SiI3N(CH3)2*": "N to 1 Si; Si to 1 Si; I to 1 Mo; I to 1 Mo and 1 Si", "SiI2N(CH3)2*": "Si to 1 Mo; I to 1 Mo (×2)", "I*": "I to 1 Mo and 1 Si"}, "along_the_path": {"before": {"eV_against_the_top_on_the_structures_mesh": -0.02, "parting_Si10–I13_Å": 2.56, "bonded": "I to 1 Mo (×2)"}, "top": {"eV_against_the_top_on_the_structures_mesh": 0.0, "parting_Si10–I13_Å": 2.64, "bonded": "I to 1 Mo (×2)"}, "after": {"eV_against_the_top_on_the_structures_mesh": -1.11, "parting_Si10–I13_Å": 2.83, "bonded": "Si to 1 Si; I to 1 Mo (×3)"}}, "at_the_top": {"bonds_to_the_slab_Å": {"I12–Mo(s)": [2.99], "I13–Mo(s)": [2.87]}, "own_bonds_Å": {"C1–N5": 1.46, "N5–C6": 1.46, "N5–Si10": 1.71, "Si10–I11": 2.51, "Si10–I12": 2.59, "Si10–I13": 2.64}, "bader_charge_e": -0.08, "bader_charges_e": {"C1": 0.34, "N5": -1.47, "C6": 0.35, "Si10": 1.63, "I11": -0.38, "I12": -0.34, "I13": -0.27}, "work_function_eV": {"clean": 4.7, "with_it": 3.7}, "d_band_centre_of_the_bonded_atoms_when_clean_eV": -0.28, "largest_move_of_a_slab_atom_Å": 0.11, "wavenumbers_cm-1": "29i 19 33 36 38 42 59 63 71 83 93 110 129 153 191 235 252 316 374 400 659 974 1055 1077 1123 1148 1274 1400 1423 1426 1437 1447 1469 2899 2903 2939 2950 3015 3041", "structure_Å": "C1 0.00 0.00 5.51; H2 -0.24 0.64 4.65; H3 0.79 0.51 6.09; H4 -0.90 -0.09 6.13; N5 0.46 -1.32 5.07; C6 0.82 -2.19 6.18; H7 1.63 -1.74 6.77; H8 1.15 -3.17 5.81; H9 -0.05 -2.34 6.84; Si10 0.61 -1.62 3.39; I11 1.61 -3.90 3.05; I12 2.26 0.11 2.41; I13 -1.72 -0.98 2.32; Mo(s) 1.89 -0.42 -0.51; Mo(s) -1.28 -0.66 -0.50"}}, "notes": ["SiI3N(CH3)2* is taken as it lands from the gas, with no full bond from its Si to the slab. A form with one may be much lower, and may be the one in which it lands on another face.", "In RPBE the reactant lies above the free molecule at this structure, so that method's rates here mean little.", "In RPBE the top lies below the reactants or the products, so the barrier is only the rise to the higher of those."], "run_times": ["a search for a fragment's poses with the learned potential PET-MAD (85 atoms): 846 s on 16 vCPUs (AMD EPYC).", "a search for a step's saddles with the learned potential PET-MAD (85 atoms): 1,514 s on 16 vCPUs (Intel Xeon).", "rev-vdW-DF2 search for a saddle and its ends in our DFT code, with the learned potential PET-MAD choosing the steps, 2 runs (85 atoms): 496 to 4,598 s each on 16 vCPUs (AMD EPYC).", "rev-vdW-DF2 relaxation of a slab in our DFT code (72 atoms): 31 s on 16 vCPUs (AMD EPYC).", "rev-vdW-DF2 single point on a slab in our DFT code, with a search for lower electronic states, 3 runs (72 to 85 atoms): 31 to 477 s each on 16 vCPUs (AMD EPYC).", "r²SCAN+rVV10 single point on a slab in our DFT code, with a search for lower electronic states, 2 runs (72 to 85 atoms): 184 to 218 s each on 16 vCPUs (AMD EPYC).", "optB88-vdW single point on a slab in our DFT code, with a search for lower electronic states, 2 runs (72 to 85 atoms): 76 to 291 s each on 16 vCPUs (AMD EPYC, Intel Xeon).", "RPBE single point on a slab in our DFT code, with a search for lower electronic states, 2 runs (72 to 85 atoms): 46 to 62 s each on 16 vCPUs (AMD EPYC).", "searches for saddles and their ends with a learned potential, and not DFT (85 atoms): 35 s on one shared H100.", "rev-vdW-DF2 force constants of an adsorbate by finite differences in our DFT code, 3 runs (85 atoms): 420 to 1,197 s each on 16 vCPUs (AMD EPYC)."]}